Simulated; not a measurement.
{"formula": "Mg3Rh3In", "space_group": "R-3m", "property": "orbital make-up of the electronic states", "method": {"name": "r²SCAN, with Löwdin's projections of the states", "program": "our DFT code", "known_error": "In our tests on 61 crystals, our DFT code and VASP agreed within 0.05 eV on a centre and 1 point on a share nine times in ten, but another choice of orbitals often changes a share by 10 to 60% of itself, and typically moves a centre by 0.1 eV, or by 0.3 for an early metal's d and 0.7 for a metal's p."}, "notes": ["Our DFT code projects the states on free atoms' orbitals, made orthogonal by Löwdin's method, and our own script averages over energy, so counts and shares are approximate.", "A shell's centre is the mean energy of the middle 80% of its filled states, over all its element's atoms, and its marks are the means around their 10% and 90% points. Its count includes its share of the bonds, so a formally empty shell has one too.", "Energies are from the Fermi level, and states are counted down to −12 eV, or −17 for In 5s and In 5p. A shell may have gaps between its marks, so its centre is a mean and needn't be a level. Weight in a distant band can pull a mark far out, and the centre too.", "Densities of states are of both spins, and are converged to about 5%, except beside narrow peaks and in dips. Those at the Fermi level are averaged over about 0.1 eV, so beside a steep edge they take in its tail.", "The rest of the states lies in shells that aren't named, such as most elements' outer s, or in no orbital, as between the atoms. Most metals' empty p shells aren't projected on, so their neighbours' counts and shares take in part of that weight.", "These states are calculated without spin–orbit coupling, which would split In 5p."], "structure": {"cell": {"a": 8.804, "c": 5.364}, "sites": [["Mg", "9d", 0.5, 0, 0.5], ["Rh", "9e", 0.5, 0, 0], ["In", "3b", 0, 0, 0.5]], "relaxed_in": "r²SCAN", "starting_structure": "a calculated one from the Alexandria database"}, "values": {"filled_shells": {"Rh 4d": {"electrons_per_atom": 8.8, "centre_eV": -1.94, "lower_mark_eV": -3.4, "upper_mark_eV": -0.9}, "In 5s": {"electrons_per_atom": 1.3, "centre_eV": -6.18, "lower_mark_eV": -7.5, "upper_mark_eV": -2.9}, "In 5p": {"electrons_per_atom": 2.4, "centre_eV": -3.08, "lower_mark_eV": -4.9, "upper_mark_eV": -0.8}}, "states_at_the_fermi_level_per_eV_per_atom": 0.29, "mean_states_per_eV_per_atom_in_ranges_from_the_fermi_level": {"−1.5 to 0 eV": 1.13, "−0.3 to 0 eV": 0.3, "0 to 0.3 eV": 0.27, "0 to 1.5 eV": 0.29}, "shares_at_the_fermi_level_percent": {"Rh 4d": 44, "In 5p": 19, "In 5s": 3, "the rest": 34}, "states_at_the_fermi_level_per_eV_per_atom_of_its_element": {"Rh 4d": 0.3, "In 5s": 0.054, "In 5p": 0.38}}, "ground_state": {"method": "r²SCAN", "program": "our DFT code", "energy_above_hull_meV_per_atom": 8, "magnetic_order": "none"}, "notes_on_the_results": {"notes": ["Within 1.5 eV of the Fermi level the density of states, per eV and atom and averaged over about 0.1 eV, is highest (2.11) at −1.05 eV. It stays above half of that from −1.93 to −0.78 eV, which reaches beyond those 1.5 eV. Within 1.5 eV of the Fermi level it is lowest (0.17) at +0.55 eV."]}, "run_times": {"this_property": ["Our DFT code, r²SCAN single point with density of states (7 atoms, 8×8×8 k-mesh, 15×15×15 k-mesh for the density of states): 14 s on 16 vCPUs (AMD EPYC)."]}}